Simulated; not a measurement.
{"formula": "RbGe3As3", "space_group": "Pnma", "property": "effective masses", "method": {"name": "r²SCAN+rVV10 without spin–orbit coupling or phonons, as the bare bands' conductivity masses, averaged over each edge's carriers at 300 K", "program": "The DFT code and BoltzTraP2 26.3.1", "known_error": "In our tests against HSE06 with spin–orbit coupling, r²SCAN's mean masses were 8% off for the electrons of 12 semiconductors and 13% off for the holes of nine, which were mostly too light."}, "notes": ["A carrier's mass is the harmonic mean over directions.", "The distance to the next band is the least at one k-point, among the states within 0.1 eV of the edge.", "Coordinates of k are in the reciprocal axes of the conventional cell."], "caution": "The crystal's structure or ground state is in some doubt; see the notes after the results.", "structure": {"cell": {"a": 9.999, "b": 3.823, "c": 19.118}, "sites": [["Rb", "4c", 0.2265, 0.25, 0.0424], ["Ge", "4c", 0.0181, 0.25, 0.6336], ["Ge", "4c", 0.311, 0.25, 0.342], ["Ge", "4c", 0.4117, 0.25, 0.7446], ["As", "4c", 0.0409, 0.25, 0.8663], ["As", "4c", 0.1156, 0.25, 0.4164], ["As", "4c", 0.2406, 0.25, 0.2209]], "relaxed_in": "r²SCAN+rVV10", "starting_structure": "a calculated one from the Materials Project"}, "values": {"electron_mass_mₑ": 0.37, "electron_masses_by_direction_mₑ": {"along b": 0.15, "along a": 1.1, "along c": 1.3}, "electron_density_of_states_mass_mₑ": 0.96, "effective_density_of_conduction_states_at_300_K_per_cm3": 2.4e+19, "conduction_bottom_at": "near k = (0.32, 0, 0)", "distance_to_the_next_conduction_band_eV": 0.0, "hole_mass_mₑ": 0.83, "hole_masses_by_direction_mₑ": {"along c": 0.6, "along b": 0.68, "along a": 2.0}, "hole_density_of_states_mass_mₑ": 1.3, "effective_density_of_valence_states_at_300_K_per_cm3": 3.8e+19, "valence_top_at": "near k = (0, 0.1, 0)", "distance_to_the_next_valence_band_eV": 0.0}, "ground_state": {"method": "r²SCAN+rVV10", "program": "dft", "energy_above_hull_meV_per_atom": 0, "magnetic_order": "none"}, "notes_on_the_results": {"notes": ["The remaining notes are on the crystal's structure and ground state.", "At its size, the gap in r²SCAN+rVV10 is typically 20 to 40% too narrow, by our tests, and can be under half the real one."]}, "run_times": {"this_property": ["r²SCAN+rVV10 single point with band energies, 6 runs (28 atoms, 12 k-points): from 17 s (bands at 24 k-points) to 2.4 min (bands at 320 k-points) on 16 vCPUs (AMD EPYC), summing to 8.7 min.", "r²SCAN+rVV10 single point with band energies (28 atoms, 12 k-points, bands at 2 k-points): 20 s on 4 vCPUs (AMD EPYC).", "BoltzTraP2, band interpolation and Boltzmann transport (28 atoms, 9 bands, 624 irreducible k-points): 9 s on 4 vCPUs (AMD EPYC).", "Together these used 2.3 vCPU-hours."]}}